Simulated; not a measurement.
{"formula": "ScMnRuAl", "space_group": "F-43m", "property": "magnetic ground state among collinear orders", "method": {"name": "r²SCAN", "program": "dft", "known_error": "On insulators without a U in our tests, it told rightly whether a magnet has a net moment or is an antiferromagnet in 124 of 135, missed measured ordered moments by 0.4 μB on average, and gave an order to 9 of 22 that really have none. Its competing phases and elements may have used any of our builds. Put on one zero, their energies agreed within 0.13 meV per atom in nine of ten, but about one magnetic run in fifty ended in another state."}, "notes": ["The moments are spins alone, and a site's is that within a sphere whose radius is about 0.4 of its atom's shortest bond."], "caution": "Some of these results are doubtful; see the notes after them.", "structure": {"cell": {"a": 6.254}, "sites": [["Sc", "4a", 0, 0, 0], ["Mn", "4c", 0.25, 0.25, 0.25], ["Ru", "4d", 0.75, 0.75, 0.75], ["Al", "4b", 0.5, 0.5, 0.5]], "relaxed_in": "r²SCAN", "starting_structure": "a calculated one from the Open Quantum Materials Database"}, "values": {"magnetic_order": "antiferromagnetic", "kind_of_order_is_decided_in_this_method": true, "net_moment_μB_per_formula_unit": 0.0, "site_moments_μB": {"Mn": [3.65, -3.65]}, "list_of_orders": [{"order": "the ground state's order (spins opposed in half of the Mn–Mn pairs at 4.42 Å and all at 6.25 Å)", "energy_meV_per_magnetic_atom": -19.7}, {"order": "parallel spins", "energy_meV_per_magnetic_atom": 0}, {"order": "spins opposed in 2/3 of the Mn–Mn pairs at 4.42 Å and 1/3 at 6.25 Å", "energy_meV_per_magnetic_atom": 76}, {"order": "spins opposed in 2/3 of the Mn–Mn pairs at 4.42 Å and none at 6.25 Å", "energy_meV_per_magnetic_atom": 114}]}, "ground_state": {"method": "r²SCAN", "program": "dft", "energy_above_hull_meV_per_atom": 2}, "notes_on_the_results": {"notes": ["By their coarse meshes of k-points, the list's energies can be several meV off.", "Spins are opposed in half of the Mn–Mn pairs at 4.42 Å and in all at 6.25 Å. The spins form alternating (111) layers, 3.6 Å apart.", "This is the lowest state found from four collinear starts. The list's distances and energies, per Mn, are from rougher runs with fewer k-points, on the structure relaxed from parallel spins. With the two compared states relaxed and with the full k-points, this state lies 19.8 meV per Mn below parallel spins.", "Calculated moments can open a gap as narrow as this crystal's in one that is really a metal, as r²SCAN's do in TaSe₂, though a real gap may also be wider."]}}